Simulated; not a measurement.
{"formula": "TiSiO4", "space_group": "F-43m", "property": "piezoelectric response", "method": {"name": "r²SCAN, from the Berry phases and stresses of strained cells, the Born charges and the vibrations at Γ, at 0 K", "program": "dft", "known_error": "In our tests of r²SCAN on three crystals like wurtzite, d₃₃ was 2 to 20% from the measured one, and a soft crystal's coefficients, or those whose electrons' and atoms' parts largely cancel, can be much further off."}, "notes": ["The remaining notes are on the crystal's structure and ground state.", "In a wide-gap oxide of Ti, V, Nb, Ta, Mo or W, the gap in r²SCAN is typically 0 to 15% below the measured edge of absorption, by our tests."], "structure": {"cell": {"a": 7.89}, "sites": [["Ti", "4a", 0, 0, 0], ["Si", "4c", 0.25, 0.25, 0.25], ["O", "16e", 0.1316, 0.1316, 0.1316]], "relaxed_in": "r²SCAN", "starting_structure": "a calculated one from the Alexandria database"}, "values": {"largest_longitudinal_e_C_per_m2": null, "largest_longitudinal_d_pC_per_N": null, "largest_shear_d_pC_per_N": null, "size_of_hydrostatic_d_pC_per_N": null, "largest_longitudinal_g_mV_m_per_N": null, "largest_thickness_coupling_k2_percent": null, "largest_shear_thickness_coupling_k2_percent": null, "largest_clamped_film_e31f_C_per_m2": null, "largest_harvesting_figure_GPa": null, "e_C_per_m2": null, "d_pC_per_N": null}, "ground_state": {"method": "r²SCAN", "program": "dft", "energy_above_hull_meV_per_atom": 85, "magnetic_order": "none"}, "notes_on_the_results": {"notes": ["No reliable coefficients were found. The lowest vibration at Γ has a frequency of 14i cm⁻¹, which is within its error of zero, so the calculation can't tell whether the crystal would distort. That vibration's kinetic energy is 100% O."]}, "run_times": {"this_property": ["r²SCAN DFPT Γ-point phonons, permittivity and Born charges with their ground state (6 atoms, 4×4×4 k-mesh, further k-points of its own for the field's response): 20 s on 4 vCPUs (AMD EPYC)."]}}